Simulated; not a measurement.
{"material": "amorphous Al₀.₇Lu₀.₃O₀.₉₁N₀.₃₉ on GaN", "family": "amorphous insulators on GaN and silicon carbide", "design": {"channel": "GaN", "host": "Al", "guest": "Lu", "share": 0.3, "nitrogen": 0.3}, "what": "one periodic stack of amorphous Al₀.₇Lu₀.₃O₀.₉₁N₀.₃₉ and GaN(0001), with two interfaces", "formula": "Al37Ga120Lu16H18N143O54", "method": "Quenched from the melt with the learned potential PET-MAD, and partly relaxed in r²SCAN with the channel's inner planes held. The barriers use this stack's line-up, HSE06 edges for the channel, and dielectric-dependent PBE0 edges for the vibrating glass. The channel is two mirrored halves, whose backs are capped with hydrogen and face each other across a gap.", "check_against_measurements": {"summary": "Barriers for holes were compared with 18 photoemission values from three groups, mostly of simple oxides on GaN. A change of insulator within one group's values was 0.63 eV off, against 1.03 eV for predicting no change, but among the metal oxides alone it was hardly better than predicting no change. Barriers for electrons failed the same check (1.6 eV off, no better than no change), and oxynitrides, the interface's own dipole and the other properties are unchecked.", "properties": {"barrier for holes": {"bar": "missed, with an error in a change of 0.63 eV, where 0.5 was allowed and predicting no change gives 1.03", "least_change_taken_as_resolved": "0.65 eV"}}, "failed": {"barrier for electrons": "an error in a change of 1.63 eV, against a bar of 0.50 and 1.60 for predicting no change"}}, "known_limit": "Against 12 measured cases on GaN and SiC, ten of this method's conduction edges were within about 0.8 eV, as often high as low. MgO's was about 3 eV too low, and that of an oxide of Al and Ti 1.5 eV too high. So a change in the barrier for electrons between insulators was no better than predicting none.", "caveats": ["By our own rule, a cell is partly crystallised if its cations' strongest Bragg peak is over half a perfect crystal's. Glassy ones have 0.15 to 0.4 of it, and some lie between.", "The hybrid's gaps of these glasses can miss those of real films by about 2 eV either way. Silica's is 9.9 eV against a measured 8.9 (Afanas'ev and Stesmans, 2000), and MgO's barriers on GaN are 2.3 eV for holes and 0.1 for electrons, against a measured 1.2 and 2.8 (Supardan and colleagues, 2019)."], "against_photoemission": "This very pair wasn't compared. In the check's Al₂O₃ on GaN, the insulator's conduction edge over the channel's valence edge is 0.13 eV above the median of 3 series of measurements (whose values span 0.8 eV), and the barrier for holes is within 0.1 eV of the median of 2 series of measurements (whose values span 0.8 eV). Nitrogen moves the valence edge, and this design may miss by another amount.", "quench_ps": 13.8, "partly_crystallised": false, "strongest_bragg_peak_of_the_cations": 0.222, "barriers_ev": {"electrons": 1.682, "holes": 0.09}, "r2scan_gap_at_one_k_point_ev": 1.605, "largest_force_left_ev_angstrom": 0.067, "structure_from_learned_potential": {"lattice_angstrom": [[9.567, 5.524, 0.0], [-9.567, 5.524, 0.0], [0.0, 0.0, 45.343]], "sites_fractional": [["Ga", 0.9997, 0.4978, 0.6163], ["Ga", 0.1581, 0.8266, 0.6196], ["Ga", 0.9969, 0.9942, 0.6189], ["Ga", 0.1607, 0.3336, 0.6184], ["Ga", 0.3305, 0.67, 0.6212], ["Ga", 0.3263, 0.1639, 0.6181], ["Ga", 0.4939, 0.5032, 0.6162], ["Ga", 0.6673, 0.8346, 0.6167], ["Ga", 0.4927, 0.0012, 0.6207], ["Ga", 0.6586, 0.3327, 0.6174], ["Ga", 0.8263, 0.6597, 0.6183], ["Ga", 0.8278, 0.1639, 0.6187], ["N", 0.1657, 0.668, 0.6041], ["N", 0.3246, 0.995, 0.6055], ["N", 0.1605, 0.1658, 0.6047], ["N", 0.3255, 0.5019, 0.6047], ["N", 0.499, 0.8367, 0.6059], ["N", 0.4931, 0.3328, 0.6039], ["N", 0.6641, 0.6662, 0.6037], ["N", 0.8341, 0.9997, 0.6041], ["N", 0.6576, 0.1652, 0.6044], ["N", 0.8292, 0.4962, 0.605], ["N", 0.9939, 0.8267, 0.6046], ["N", 0.9955, 0.3296, 0.6035], ["Ga", 0.1676, 0.6676, 0.5614], ["Ga", 0.3325, 0.999, 0.5619], ["Ga", 0.1658, 0.1666, 0.5615], ["Ga", 0.3316, 0.5006, 0.5616], ["Ga", 0.4994, 0.8338, 0.5621], ["Ga", 0.4991, 0.3328, 0.561], ["Ga", 0.6667, 0.6669, 0.5608], ["Ga", 0.8341, 0.0005, 0.5613], ["Ga", 0.6654, 0.1661, 0.5616], ["Ga", 0.8328, 0.4994, 0.5612], ["Ga", 0.9999, 0.8328, 0.5615], ["Ga", 0.9995, 0.3324, 0.561], ["N", 0.0, 0.5, 0.5474], ["N", 0.1667, 0.8333, 0.5474], ["N", 0.0, 0.0, 0.5474], ["N", 0.1667, 0.3333, 0.5474], ["N", 0.3333, 0.6667, 0.5474], ["N", 0.3333, 0.1667, 0.5474], ["N", 0.5, 0.5, 0.5474], ["N", 0.6667, 0.8333, 0.5474], ["N", 0.5, 0.0, 0.5474], ["N", 0.6667, 0.3333, 0.5474], ["N", 0.8333, 0.6667, 0.5474], ["N", 0.8333, 0.1667, 0.5474], ["Ga", 0.0, 0.5, 0.5042], ["Ga", 0.1667, 0.8333, 0.5042], ["Ga", 0.0, 0.0, 0.5042], ["Ga", 0.1667, 0.3333, 0.5042], ["Ga", 0.3333, 0.6667, 0.5042], ["Ga", 0.3333, 0.1667, 0.5042], ["Ga", 0.5, 0.5, 0.5042], ["Ga", 0.6667, 0.8333, 0.5042], ["Ga", 0.5, 0.0, 0.5042], ["Ga", 0.6667, 0.3333, 0.5042], ["Ga", 0.8333, 0.6667, 0.5042], ["Ga", 0.8333, 0.1667, 0.5042], ["N", 0.1667, 0.6667, 0.4901], ["N", 0.3333, 1.0, 0.4901], ["N", 0.1667, 0.1667, 0.4901], ["N", 0.3333, 0.5, 0.4901], ["N", 0.5, 0.8333, 0.4901], ["N", 0.5, 0.3333, 0.4901], ["N", 0.6667, 0.6667, 0.4901], ["N", 0.8333, 1.0, 0.4901], ["N", 0.6667, 0.1667, 0.4901], ["N", 0.8333, 0.5, 0.4901], ["N", 0.0, 0.8333, 0.4901], ["N", 1.0, 0.3333, 0.4901], ["Ga", 0.1667, 0.6667, 0.4469], ["Ga", 0.3333, 1.0, 0.4469], ["Ga", 0.1667, 0.1667, 0.4469], ["Ga", 0.3333, 0.5, 0.4469], ["Ga", 0.5, 0.8333, 0.4469], ["Ga", 0.5, 0.3333, 0.4469], ["Ga", 0.6667, 0.6667, 0.4469], ["Ga", 0.8333, 1.0, 0.4469], ["Ga", 0.6667, 0.1667, 0.4469], ["Ga", 0.8333, 0.5, 0.4469], ["Ga", 0.0, 0.8333, 0.4469], ["Ga", 1.0, 0.3333, 0.4469], ["N", 0.0, 0.5, 0.4328], ["N", 0.1667, 0.8333, 0.4328], ["N", 0.0, 0.0, 0.4328], ["N", 0.1667, 0.3333, 0.4328], ["N", 0.3333, 0.6667, 0.4328], ["N", 0.3333, 0.1667, 0.4328], ["N", 0.5, 0.5, 0.4328], ["N", 0.6667, 0.8333, 0.4328], ["N", 0.5, 0.0, 0.4328], ["N", 0.6667, 0.3333, 0.4328], ["N", 0.8333, 0.6667, 0.4328], ["N", 0.8333, 0.1667, 0.4328], ["Ga", 0.0, 0.5, 0.3897], ["Ga", 0.1667, 0.8333, 0.3897], ["Ga", 0.0, 0.0, 0.3897], ["Ga", 0.1667, 0.3333, 0.3897], ["Ga", 0.3333, 0.6667, 0.3897], ["Ga", 0.3333, 0.1667, 0.3897], ["Ga", 0.5, 0.5, 0.3897], ["Ga", 0.6667, 0.8333, 0.3897], ["Ga", 0.5, 0.0, 0.3897], ["Ga", 0.6667, 0.3333, 0.3897], ["Ga", 0.8333, 0.6667, 0.3897], ["Ga", 0.8333, 0.1667, 0.3897], ["N", 0.1667, 0.6667, 0.3756], ["N", 0.3333, 1.0, 0.3756], ["N", 0.1667, 0.1667, 0.3756], ["N", 0.3333, 0.5, 0.3756], ["N", 0.5, 0.8333, 0.3756], ["N", 0.5, 0.3333, 0.3756], ["N", 0.6667, 0.6667, 0.3756], ["N", 0.8333, 1.0, 0.3756], ["N", 0.6667, 0.1667, 0.3756], ["N", 0.8333, 0.5, 0.3756], ["N", 0.0, 0.8333, 0.3756], ["N", 1.0, 0.3333, 0.3756], ["H", 0.3333, 1.0, 0.3531], ["H", 0.1667, 0.1667, 0.3531], ["H", 0.3333, 0.5, 0.3531], ["H", 0.5, 0.8333, 0.3531], ["H", 0.6667, 0.6667, 0.3531], ["H", 0.6667, 0.1667, 0.3531], ["H", 0.8333, 0.5, 0.3531], ["H", 0.0, 0.8333, 0.3531], ["H", 1.0, 0.3333, 0.3531], ["Ga", 0.9977, 0.5015, 0.0018], ["Ga", 0.1729, 0.8386, 0.001], ["Ga", 0.998, 0.9961, 0.9983], ["Ga", 0.1638, 0.3328, 0.002], ["Ga", 0.3264, 0.6692, 0.0001], ["Ga", 0.3314, 0.1687, 0.0018], ["Ga", 0.4973, 0.5034, 0.9977], ["Ga", 0.6649, 0.8295, 0.0007], ["Ga", 0.5057, 0.0142, 0.9944], ["Ga", 0.6685, 0.3417, 0.9987], ["Ga", 0.8386, 0.6714, 0.0049], ["Ga", 0.8342, 0.1662, 0.0016], ["N", 0.1638, 0.6682, 0.0153], ["N", 0.3412, 0.0068, 0.0143], ["N", 0.1614, 0.1653, 0.014], ["N", 0.3317, 0.5027, 0.0134], ["N", 0.4988, 0.839, 0.0107], ["N", 0.4974, 0.3379, 0.0133], ["N", 0.6638, 0.6641, 0.0143], ["N", 0.8319, 0.9961, 0.0141], ["N", 0.6689, 0.1722, 0.0128], ["N", 0.8328, 0.5007, 0.0162], ["N", 0.0071, 0.8415, 0.0159], ["N", 1.0, 0.3346, 0.0147], ["Ga", 0.1661, 0.6669, 0.0579], ["Ga", 0.3354, 0.0009, 0.0571], ["Ga", 0.1655, 0.1656, 0.0574], ["Ga", 0.3339, 0.5006, 0.0571], ["Ga", 0.4998, 0.8354, 0.056], ["Ga", 0.5004, 0.3345, 0.0568], ["Ga", 0.6655, 0.6657, 0.0576], ["Ga", 0.834, 0.9993, 0.0573], ["Ga", 0.6658, 0.1669, 0.0564], ["Ga", 0.8329, 0.4989, 0.0583], ["Ga", 0.0021, 0.8356, 0.0581], ["Ga", 0.9999, 0.3336, 0.0579], ["N", 0.0, 0.5, 0.0714], ["N", 0.1667, 0.8333, 0.0714], ["N", 0.0, 0.0, 0.0714], ["N", 0.1667, 0.3333, 0.0714], ["N", 0.3333, 0.6667, 0.0714], ["N", 0.3333, 0.1667, 0.0714], ["N", 0.5, 0.5, 0.0714], ["N", 0.6667, 0.8333, 0.0714], ["N", 0.5, 0.0, 0.0714], ["N", 0.6667, 0.3333, 0.0714], ["N", 0.8333, 0.6667, 0.0714], ["N", 0.8333, 0.1667, 0.0714], ["Ga", 0.0, 0.5, 0.1146], ["Ga", 0.1667, 0.8333, 0.1146], ["Ga", 0.0, 0.0, 0.1146], ["Ga", 0.1667, 0.3333, 0.1146], ["Ga", 0.3333, 0.6667, 0.1146], ["Ga", 0.3333, 0.1667, 0.1146], ["Ga", 0.5, 0.5, 0.1146], ["Ga", 0.6667, 0.8333, 0.1146], ["Ga", 0.5, 0.0, 0.1146], ["Ga", 0.6667, 0.3333, 0.1146], ["Ga", 0.8333, 0.6667, 0.1146], ["Ga", 0.8333, 0.1667, 0.1146], ["N", 0.1667, 0.6667, 0.1287], ["N", 0.3333, 1.0, 0.1287], ["N", 0.1667, 0.1667, 0.1287], ["N", 0.3333, 0.5, 0.1287], ["N", 0.5, 0.8333, 0.1287], ["N", 0.5, 0.3333, 0.1287], ["N", 0.6667, 0.6667, 0.1287], ["N", 0.8333, 1.0, 0.1287], ["N", 0.6667, 0.1667, 0.1287], ["N", 0.8333, 0.5, 0.1287], ["N", 0.0, 0.8333, 0.1287], ["N", 1.0, 0.3333, 0.1287], ["Ga", 0.1667, 0.6667, 0.1718], ["Ga", 0.3333, 1.0, 0.1718], ["Ga", 0.1667, 0.1667, 0.1718], ["Ga", 0.3333, 0.5, 0.1718], ["Ga", 0.5, 0.8333, 0.1718], ["Ga", 0.5, 0.3333, 0.1718], ["Ga", 0.6667, 0.6667, 0.1718], ["Ga", 0.8333, 1.0, 0.1718], ["Ga", 0.6667, 0.1667, 0.1718], ["Ga", 0.8333, 0.5, 0.1718], ["Ga", 0.0, 0.8333, 0.1718], ["Ga", 1.0, 0.3333, 0.1718], ["N", 0.0, 0.5, 0.186], ["N", 0.1667, 0.8333, 0.186], ["N", 0.0, 0.0, 0.186], ["N", 0.1667, 0.3333, 0.186], ["N", 0.3333, 0.6667, 0.186], ["N", 0.3333, 0.1667, 0.186], ["N", 0.5, 0.5, 0.186], ["N", 0.6667, 0.8333, 0.186], ["N", 0.5, 0.0, 0.186], ["N", 0.6667, 0.3333, 0.186], ["N", 0.8333, 0.6667, 0.186], ["N", 0.8333, 0.1667, 0.186], ["Ga", 0.0, 0.5, 0.2291], ["Ga", 0.1667, 0.8333, 0.2291], ["Ga", 0.0, 0.0, 0.2291], ["Ga", 0.1667, 0.3333, 0.2291], ["Ga", 0.3333, 0.6667, 0.2291], ["Ga", 0.3333, 0.1667, 0.2291], ["Ga", 0.5, 0.5, 0.2291], ["Ga", 0.6667, 0.8333, 0.2291], ["Ga", 0.5, 0.0, 0.2291], ["Ga", 0.6667, 0.3333, 0.2291], ["Ga", 0.8333, 0.6667, 0.2291], ["Ga", 0.8333, 0.1667, 0.2291], ["N", 0.1667, 0.6667, 0.2432], ["N", 0.3333, 1.0, 0.2432], ["N", 0.1667, 0.1667, 0.2432], ["N", 0.3333, 0.5, 0.2432], ["N", 0.5, 0.8333, 0.2432], ["N", 0.5, 0.3333, 0.2432], ["N", 0.6667, 0.6667, 0.2432], ["N", 0.8333, 1.0, 0.2432], ["N", 0.6667, 0.1667, 0.2432], ["N", 0.8333, 0.5, 0.2432], ["N", 0.0, 0.8333, 0.2432], ["N", 1.0, 0.3333, 0.2432], ["H", 0.3333, 1.0, 0.2657], ["H", 0.1667, 0.1667, 0.2657], ["H", 0.3333, 0.5, 0.2657], ["H", 0.5, 0.8333, 0.2657], ["H", 0.6667, 0.6667, 0.2657], ["H", 0.6667, 0.1667, 0.2657], ["H", 0.8333, 0.5, 0.2657], ["H", 0.0, 0.8333, 0.2657], ["H", 1.0, 0.3333, 0.2657], ["O", 0.997, 0.2784, 0.7274], ["Al", 0.1585, 0.1601, 0.9435], ["Al", 0.1465, 0.1545, 0.6715], ["N", 0.5243, 0.3679, 0.812], ["O", 0.4961, 0.2859, 0.9144], ["Lu", 0.4594, 0.5838, 0.7993], ["O", 0.7286, 0.2389, 0.7083], ["Lu", 0.775, 0.1926, 0.8743], ["O", 0.0322, 0.5041, 0.656], ["O", 0.7176, 0.5931, 0.9231], ["O", 0.2607, 0.3607, 0.814], ["N", 0.5717, 0.705, 0.8953], ["O", 0.7316, 0.9914, 0.8505], ["O", 0.989, 0.276, 0.8898], ["N", 0.3835, 0.398, 0.8698], ["O", 0.4474, 0.9264, 0.7525], ["N", 0.6795, 0.3821, 0.9583], ["O", 0.7836, 0.3104, 0.9139], ["Al", 0.6229, 0.6826, 0.9332], ["O", 0.8144, 0.6631, 0.6597], ["Al", 0.2028, 0.719, 0.9348], ["O", 0.2243, 0.9552, 0.7086], ["O", 0.8721, 0.85, 0.8812], ["Lu", 0.5294, 0.9361, 0.7974], ["Al", 0.2726, 0.7034, 0.8355], ["O", 0.313, 0.4776, 0.7613], ["Al", 0.836, 0.6122, 0.6971], ["Al", 0.3604, 0.0497, 0.6818], ["Al", 0.5445, 0.5677, 0.8667], ["N", 0.3342, 0.6883, 0.6628], ["O", 0.8646, 0.8549, 0.7862], ["N", 0.3167, 0.169, 0.6604], ["Lu", 0.2654, 0.9418, 0.7572], ["Al", 0.4759, 0.235, 0.7842], ["Al", 0.6144, 0.2288, 0.9299], ["O", 0.8217, 0.0137, 0.7335], ["Lu", 0.3548, 0.699, 0.7511], ["Al", 0.0272, 0.9958, 0.7963], ["O", 0.3417, 0.708, 0.8003], ["N", 0.3669, 0.8128, 0.9097], ["N", 0.479, 0.5209, 0.9536], ["Al", 0.4733, 0.3428, 0.6714], ["O", 0.2781, 0.6313, 0.9598], ["N", 0.9241, 0.4401, 0.7652], ["N", 0.2847, 0.1314, 0.85], ["Al", 0.8586, 0.5377, 0.9453], ["O", 0.7505, 0.3237, 0.8425], ["O", 0.4556, 0.1824, 0.7098], ["Al", 0.6789, 0.4307, 0.8355], ["O", 0.6671, 0.5053, 0.8687], ["O", 0.6248, 0.2761, 0.7608], ["Lu", 0.8631, 0.6559, 0.8838], ["N", 0.4927, 0.022, 0.6641], ["Al", 0.3892, 0.6746, 0.8925], ["O", 0.4814, 0.4928, 0.6564], ["Al", 0.8297, 0.8306, 0.6731], ["O", 0.9831, 0.5932, 0.704], ["O", 0.6907, 0.8236, 0.9591], ["Al", 0.0256, 0.8223, 0.9444], ["O", 0.1389, 0.7992, 0.6624], ["Al", 0.7233, 0.8807, 0.8808], ["Al", 0.8254, 0.9898, 0.9442], ["Al", 0.3024, 0.495, 0.9443], ["O", 0.426, 0.0653, 0.7973], ["N", 0.0061, 0.9771, 0.6616], ["O", 0.859, 0.1488, 0.9616], ["Al", 0.1533, 0.6481, 0.6777], ["Lu", 0.352, 0.5276, 0.6913], ["O", 0.6267, 0.676, 0.8333], ["Al", 0.35, 0.2277, 0.8895], ["O", 0.5618, 0.7832, 0.7748], ["O", 0.2496, 0.5159, 0.9089], ["N", 0.3289, 0.8831, 0.8453], ["N", 0.0104, 0.672, 0.9181], ["Al", 0.0503, 0.5601, 0.7379], ["O", 0.1675, 0.7232, 0.7533], ["Al", 0.6631, 0.1831, 0.6712], ["Lu", 0.8072, 0.2098, 0.753], ["Lu", 0.7208, 0.8, 0.746], ["O", 0.6549, 0.6151, 0.775], ["O", 0.6256, 0.324, 0.6604], ["O", 0.1461, 0.3116, 0.6618], ["Lu", 0.5302, 0.8545, 0.6808], ["O", 0.167, 0.3237, 0.9579], ["Lu", 0.9394, 0.4421, 0.8161], ["Al", 0.8623, 0.093, 0.8233], ["O", 0.1085, 0.5586, 0.8433], ["Al", 0.5493, 0.9626, 0.9204], ["O", 0.6849, 0.8333, 0.6584], ["O", 0.1534, 0.9456, 0.7981], ["Al", 0.7626, 0.7008, 0.8078], ["N", 0.8889, 0.7934, 0.7091], ["O", 0.4107, 0.3797, 0.705], ["O", 0.185, 0.562, 0.7116], ["Al", 0.3654, 0.3085, 0.8347], ["O", 0.5065, 0.7128, 0.7149], ["N", 0.1946, 0.8524, 0.9597], ["Al", 0.2915, 0.003, 0.8252], ["O", 0.9902, 0.0417, 0.8305], ["O", 0.7539, 0.0866, 0.7931], ["Al", 0.0652, 0.8744, 0.6885], ["Al", 0.3241, 0.0198, 0.9422], ["O", 0.5459, 0.0823, 0.893], ["O", 0.8872, 0.6888, 0.9661], ["Al", 0.3597, 0.9478, 0.8833], ["Al", 0.3236, 0.2249, 0.7244], ["O", 0.9783, 0.4861, 0.961], ["Lu", 0.0853, 0.0277, 0.8749], ["O", 0.7037, 0.482, 0.719], ["N", 0.831, 0.5815, 0.8159], ["N", 0.8098, 0.1707, 0.6587], ["Lu", 0.1648, 0.4014, 0.8617], ["O", 0.3022, 0.1557, 0.9604], ["O", 0.0612, 0.1446, 0.772], ["N", 0.3255, 0.2093, 0.7629], ["O", 0.3614, 0.6299, 0.855], ["N", 0.2563, 0.0112, 0.9041], ["Al", 0.2352, 0.3052, 0.7765], ["Al", 0.0018, 0.1257, 0.7343], ["Lu", 0.9696, 0.3285, 0.6838], ["Lu", 0.7588, 0.4996, 0.7695], ["N", 0.5098, 0.0548, 0.9518], ["O", 0.9587, 0.27, 0.8327], ["O", 0.1446, 0.1503, 0.7114], ["N", 0.9971, 0.9875, 0.9528], ["Al", 0.5698, 0.4323, 0.9377], ["Al", 0.6235, 0.3011, 0.7223], ["O", 0.1825, 0.2007, 0.9058], ["Lu", 0.9669, 0.3237, 0.9326], ["N", 0.7294, 0.9934, 0.9118]]}, "structure_after_r2scan": {"lattice_angstrom": [[9.567, 5.524, 0.0], [-9.567, 5.524, 0.0], [0.0, 0.0, 45.343]], "sites_fractional": [["Ga", 0.0002, 0.4959, 0.6176], ["Ga", 0.1609, 0.8258, 0.6196], ["Ga", 0.9993, 0.9915, 0.6196], ["Ga", 0.1629, 0.3298, 0.6187], ["Ga", 0.3317, 0.666, 0.6212], ["Ga", 0.3282, 0.1617, 0.6184], ["Ga", 0.4952, 0.5007, 0.6168], ["Ga", 0.67, 0.8329, 0.6167], ["Ga", 0.4946, 0.9991, 0.6208], ["Ga", 0.6604, 0.3304, 0.6177], ["Ga", 0.8282, 0.6584, 0.6188], ["Ga", 0.8287, 0.1611, 0.6186], ["N", 0.1662, 0.6648, 0.6045], ["N", 0.327, 0.9937, 0.6052], ["N", 0.1624, 0.163, 0.6047], ["N", 0.3268, 0.4984, 0.6047], ["N", 0.5009, 0.8342, 0.6059], ["N", 0.4951, 0.3311, 0.6041], ["N", 0.6656, 0.6637, 0.6039], ["N", 0.8366, 0.9978, 0.6041], ["N", 0.6593, 0.1636, 0.6042], ["N", 0.8306, 0.4944, 0.6053], ["N", 0.9957, 0.8244, 0.6046], ["N", 0.9982, 0.3292, 0.6041], ["Ga", 0.1674, 0.6671, 0.5618], ["Ga", 0.3328, 0.9989, 0.562], ["Ga", 0.1658, 0.1663, 0.5617], ["Ga", 0.3317, 0.5001, 0.5617], ["Ga", 0.4997, 0.8338, 0.5623], ["Ga", 0.4993, 0.3327, 0.5613], ["Ga", 0.6669, 0.6664, 0.5611], ["Ga", 0.8346, 0.0004, 0.5615], ["Ga", 0.6653, 0.1658, 0.5616], ["Ga", 0.8331, 0.4994, 0.5616], ["Ga", 0.9999, 0.8324, 0.5617], ["Ga", 0.0, 0.3326, 0.5615], ["N", 0.0, 0.5, 0.5474], ["N", 0.1667, 0.8333, 0.5474], ["N", 0.0, 0.0, 0.5474], ["N", 0.1667, 0.3333, 0.5474], ["N", 0.3333, 0.6667, 0.5474], ["N", 0.3333, 0.1667, 0.5474], ["N", 0.5, 0.5, 0.5474], ["N", 0.6667, 0.8333, 0.5474], ["N", 0.5, 0.0, 0.5474], ["N", 0.6667, 0.3333, 0.5474], ["N", 0.8333, 0.6667, 0.5474], ["N", 0.8333, 0.1667, 0.5474], ["Ga", 0.0, 0.5, 0.5042], ["Ga", 0.1667, 0.8333, 0.5042], ["Ga", 0.0, 0.0, 0.5042], ["Ga", 0.1667, 0.3333, 0.5042], ["Ga", 0.3333, 0.6667, 0.5042], ["Ga", 0.3333, 0.1667, 0.5042], ["Ga", 0.5, 0.5, 0.5042], ["Ga", 0.6667, 0.8333, 0.5042], ["Ga", 0.5, 0.0, 0.5042], ["Ga", 0.6667, 0.3333, 0.5042], ["Ga", 0.8333, 0.6667, 0.5042], ["Ga", 0.8333, 0.1667, 0.5042], ["N", 0.1667, 0.6667, 0.4901], ["N", 0.3333, 1.0, 0.4901], ["N", 0.1667, 0.1667, 0.4901], ["N", 0.3333, 0.5, 0.4901], ["N", 0.5, 0.8333, 0.4901], ["N", 0.5, 0.3333, 0.4901], ["N", 0.6667, 0.6667, 0.4901], ["N", 0.8333, 1.0, 0.4901], ["N", 0.6667, 0.1667, 0.4901], ["N", 0.8333, 0.5, 0.4901], ["N", 0.0, 0.8333, 0.4901], ["N", 1.0, 0.3333, 0.4901], ["Ga", 0.1667, 0.6667, 0.4469], ["Ga", 0.3333, 1.0, 0.4469], ["Ga", 0.1667, 0.1667, 0.4469], ["Ga", 0.3333, 0.5, 0.4469], ["Ga", 0.5, 0.8333, 0.4469], ["Ga", 0.5, 0.3333, 0.4469], ["Ga", 0.6667, 0.6667, 0.4469], ["Ga", 0.8333, 1.0, 0.4469], ["Ga", 0.6667, 0.1667, 0.4469], ["Ga", 0.8333, 0.5, 0.4469], ["Ga", 0.0, 0.8333, 0.4469], ["Ga", 1.0, 0.3333, 0.4469], ["N", 0.0, 0.5, 0.4328], ["N", 0.1667, 0.8333, 0.4328], ["N", 0.0, 0.0, 0.4328], ["N", 0.1667, 0.3333, 0.4328], ["N", 0.3333, 0.6667, 0.4328], ["N", 0.3333, 0.1667, 0.4328], ["N", 0.5, 0.5, 0.4328], ["N", 0.6667, 0.8333, 0.4328], ["N", 0.5, 0.0, 0.4328], ["N", 0.6667, 0.3333, 0.4328], ["N", 0.8333, 0.6667, 0.4328], ["N", 0.8333, 0.1667, 0.4328], ["Ga", 0.0, 0.5, 0.3897], ["Ga", 0.1667, 0.8333, 0.3897], ["Ga", 0.0, 0.0, 0.3897], ["Ga", 0.1667, 0.3333, 0.3897], ["Ga", 0.3333, 0.6667, 0.3897], ["Ga", 0.3333, 0.1667, 0.3897], ["Ga", 0.5, 0.5, 0.3897], ["Ga", 0.6667, 0.8333, 0.3897], ["Ga", 0.5, 0.0, 0.3897], ["Ga", 0.6667, 0.3333, 0.3897], ["Ga", 0.8333, 0.6667, 0.3897], ["Ga", 0.8333, 0.1667, 0.3897], ["N", 0.1667, 0.6667, 0.3756], ["N", 0.3333, 1.0, 0.3756], ["N", 0.1667, 0.1667, 0.3756], ["N", 0.3333, 0.5, 0.3756], ["N", 0.5, 0.8333, 0.3756], ["N", 0.5, 0.3333, 0.3756], ["N", 0.6667, 0.6667, 0.3756], ["N", 0.8333, 1.0, 0.3756], ["N", 0.6667, 0.1667, 0.3756], ["N", 0.8333, 0.5, 0.3756], ["N", 0.0, 0.8333, 0.3756], ["N", 1.0, 0.3333, 0.3756], ["H", 0.3333, 1.0, 0.3531], ["H", 0.1667, 0.1667, 0.3531], ["H", 0.3333, 0.5, 0.3531], ["H", 0.5, 0.8333, 0.3531], ["H", 0.6667, 0.6667, 0.3531], ["H", 0.6667, 0.1667, 0.3531], ["H", 0.8333, 0.5, 0.3531], ["H", 0.0, 0.8333, 0.3531], ["H", 1.0, 0.3333, 0.3531], ["Ga", 0.0002, 0.5031, 0.0014], ["Ga", 0.1764, 0.8395, 0.0007], ["Ga", 0.0017, 0.9974, 0.9978], ["Ga", 0.1675, 0.334, 0.0016], ["Ga", 0.3286, 0.6693, 1.0], ["Ga", 0.3348, 0.1697, 0.0019], ["Ga", 0.5015, 0.505, 0.9977], ["Ga", 0.6685, 0.831, 0.0006], ["Ga", 0.5094, 0.0153, 0.9947], ["Ga", 0.6725, 0.343, 0.9986], ["Ga", 0.8431, 0.6731, 0.0044], ["Ga", 0.8382, 0.1677, 0.0013], ["N", 0.1666, 0.669, 0.0153], ["N", 0.3444, 0.0079, 0.0144], ["N", 0.1646, 0.1666, 0.014], ["N", 0.3352, 0.5036, 0.0135], ["N", 0.5018, 0.8391, 0.0109], ["N", 0.5009, 0.339, 0.0134], ["N", 0.6681, 0.6658, 0.0142], ["N", 0.8354, 0.9976, 0.014], ["N", 0.6731, 0.1735, 0.013], ["N", 0.836, 0.5027, 0.0163], ["N", 0.0108, 0.8433, 0.0158], ["N", 0.0036, 0.3362, 0.0145], ["Ga", 0.1663, 0.667, 0.0577], ["Ga", 0.3356, 0.001, 0.057], ["Ga", 0.1656, 0.1657, 0.0573], ["Ga", 0.3342, 0.5007, 0.057], ["Ga", 0.5001, 0.8354, 0.0559], ["Ga", 0.5007, 0.3347, 0.0567], ["Ga", 0.666, 0.6658, 0.0574], ["Ga", 0.8343, 0.9995, 0.0571], ["Ga", 0.6664, 0.1672, 0.0563], ["Ga", 0.8332, 0.4993, 0.0581], ["Ga", 0.0025, 0.8359, 0.0579], ["Ga", 0.0003, 0.3339, 0.0576], ["N", 0.0, 0.5, 0.0714], ["N", 0.1667, 0.8333, 0.0714], ["N", 0.0, 0.0, 0.0714], ["N", 0.1667, 0.3333, 0.0714], ["N", 0.3333, 0.6667, 0.0714], ["N", 0.3333, 0.1667, 0.0714], ["N", 0.5, 0.5, 0.0714], ["N", 0.6667, 0.8333, 0.0714], ["N", 0.5, 0.0, 0.0714], ["N", 0.6667, 0.3333, 0.0714], ["N", 0.8333, 0.6667, 0.0714], ["N", 0.8333, 0.1667, 0.0714], ["Ga", 0.0, 0.5, 0.1146], ["Ga", 0.1667, 0.8333, 0.1146], ["Ga", 0.0, 0.0, 0.1146], ["Ga", 0.1667, 0.3333, 0.1146], ["Ga", 0.3333, 0.6667, 0.1146], ["Ga", 0.3333, 0.1667, 0.1146], ["Ga", 0.5, 0.5, 0.1146], ["Ga", 0.6667, 0.8333, 0.1146], ["Ga", 0.5, 0.0, 0.1146], ["Ga", 0.6667, 0.3333, 0.1146], ["Ga", 0.8333, 0.6667, 0.1146], ["Ga", 0.8333, 0.1667, 0.1146], ["N", 0.1667, 0.6667, 0.1287], ["N", 0.3333, 1.0, 0.1287], ["N", 0.1667, 0.1667, 0.1287], ["N", 0.3333, 0.5, 0.1287], ["N", 0.5, 0.8333, 0.1287], ["N", 0.5, 0.3333, 0.1287], ["N", 0.6667, 0.6667, 0.1287], ["N", 0.8333, 1.0, 0.1287], ["N", 0.6667, 0.1667, 0.1287], ["N", 0.8333, 0.5, 0.1287], ["N", 0.0, 0.8333, 0.1287], ["N", 1.0, 0.3333, 0.1287], ["Ga", 0.1667, 0.6667, 0.1718], ["Ga", 0.3333, 1.0, 0.1718], ["Ga", 0.1667, 0.1667, 0.1718], ["Ga", 0.3333, 0.5, 0.1718], ["Ga", 0.5, 0.8333, 0.1718], ["Ga", 0.5, 0.3333, 0.1718], ["Ga", 0.6667, 0.6667, 0.1718], ["Ga", 0.8333, 1.0, 0.1718], ["Ga", 0.6667, 0.1667, 0.1718], ["Ga", 0.8333, 0.5, 0.1718], ["Ga", 0.0, 0.8333, 0.1718], ["Ga", 1.0, 0.3333, 0.1718], ["N", 0.0, 0.5, 0.186], ["N", 0.1667, 0.8333, 0.186], ["N", 0.0, 0.0, 0.186], ["N", 0.1667, 0.3333, 0.186], ["N", 0.3333, 0.6667, 0.186], ["N", 0.3333, 0.1667, 0.186], ["N", 0.5, 0.5, 0.186], ["N", 0.6667, 0.8333, 0.186], ["N", 0.5, 0.0, 0.186], ["N", 0.6667, 0.3333, 0.186], ["N", 0.8333, 0.6667, 0.186], ["N", 0.8333, 0.1667, 0.186], ["Ga", 0.0, 0.5, 0.2291], ["Ga", 0.1667, 0.8333, 0.2291], ["Ga", 0.0, 0.0, 0.2291], ["Ga", 0.1667, 0.3333, 0.2291], ["Ga", 0.3333, 0.6667, 0.2291], ["Ga", 0.3333, 0.1667, 0.2291], ["Ga", 0.5, 0.5, 0.2291], ["Ga", 0.6667, 0.8333, 0.2291], ["Ga", 0.5, 0.0, 0.2291], ["Ga", 0.6667, 0.3333, 0.2291], ["Ga", 0.8333, 0.6667, 0.2291], ["Ga", 0.8333, 0.1667, 0.2291], ["N", 0.1667, 0.6667, 0.2432], ["N", 0.3333, 1.0, 0.2432], ["N", 0.1667, 0.1667, 0.2432], ["N", 0.3333, 0.5, 0.2432], ["N", 0.5, 0.8333, 0.2432], ["N", 0.5, 0.3333, 0.2432], ["N", 0.6667, 0.6667, 0.2432], ["N", 0.8333, 1.0, 0.2432], ["N", 0.6667, 0.1667, 0.2432], ["N", 0.8333, 0.5, 0.2432], ["N", 0.0, 0.8333, 0.2432], ["N", 1.0, 0.3333, 0.2432], ["H", 0.3333, 1.0, 0.2657], ["H", 0.1667, 0.1667, 0.2657], ["H", 0.3333, 0.5, 0.2657], ["H", 0.5, 0.8333, 0.2657], ["H", 0.6667, 0.6667, 0.2657], ["H", 0.6667, 0.1667, 0.2657], ["H", 0.8333, 0.5, 0.2657], ["H", 0.0, 0.8333, 0.2657], ["H", 1.0, 0.3333, 0.2657], ["O", 0.0061, 0.2784, 0.7273], ["Al", 0.1674, 0.1625, 0.9429], ["Al", 0.15, 0.1462, 0.6725], ["N", 0.5422, 0.3682, 0.812], ["O", 0.5029, 0.2866, 0.9149], ["Lu", 0.471, 0.5872, 0.8007], ["O", 0.7325, 0.2327, 0.7084], ["Lu", 0.7849, 0.1935, 0.8749], ["O", 0.0239, 0.502, 0.658], ["O", 0.7271, 0.5929, 0.9237], ["O", 0.2785, 0.3647, 0.814], ["N", 0.5827, 0.7059, 0.8956], ["O", 0.7451, 0.9943, 0.8506], ["O", 0.9985, 0.2799, 0.8898], ["N", 0.3982, 0.3997, 0.8696], ["O", 0.459, 0.9283, 0.7532], ["N", 0.6854, 0.3825, 0.9584], ["O", 0.7917, 0.3112, 0.9144], ["Al", 0.6351, 0.6848, 0.9332], ["O", 0.8186, 0.6629, 0.6602], ["Al", 0.209, 0.72, 0.9344], ["O", 0.2249, 0.9494, 0.7096], ["O", 0.8833, 0.849, 0.8809], ["Lu", 0.543, 0.9382, 0.7975], ["Al", 0.2818, 0.7047, 0.8364], ["O", 0.3235, 0.4782, 0.7609], ["Al", 0.8313, 0.6128, 0.6982], ["Al", 0.3578, 0.0402, 0.6818], ["Al", 0.5605, 0.5675, 0.8677], ["N", 0.3341, 0.6763, 0.6628], ["O", 0.8752, 0.8597, 0.7875], ["N", 0.3206, 0.1652, 0.6606], ["Lu", 0.2791, 0.946, 0.7579], ["Al", 0.4857, 0.2301, 0.7851], ["Al", 0.6211, 0.229, 0.9297], ["O", 0.8321, 0.0181, 0.7361], ["Lu", 0.3618, 0.6989, 0.7522], ["Al", 0.0397, 0.9991, 0.797], ["O", 0.3512, 0.7085, 0.8013], ["N", 0.3766, 0.8132, 0.9102], ["N", 0.4877, 0.5243, 0.954], ["Al", 0.4768, 0.3383, 0.6716], ["O", 0.2807, 0.6292, 0.96], ["N", 0.9305, 0.4472, 0.7642], ["N", 0.2949, 0.1334, 0.8501], ["Al", 0.8622, 0.5413, 0.9441], ["O", 0.7642, 0.3244, 0.8425], ["O", 0.459, 0.175, 0.7098], ["Al", 0.6927, 0.4314, 0.8367], ["O", 0.683, 0.5057, 0.8701], ["O", 0.6308, 0.2662, 0.7612], ["Lu", 0.8873, 0.6586, 0.8798], ["N", 0.4942, 0.0165, 0.6641], ["Al", 0.4003, 0.6756, 0.8926], ["O", 0.48, 0.4867, 0.6568], ["Al", 0.8349, 0.8331, 0.6735], ["O", 0.0069, 0.6441, 0.7043], ["O", 0.6995, 0.8265, 0.9593], ["Al", 0.0328, 0.8236, 0.9438], ["O", 0.1561, 0.8055, 0.6617], ["Al", 0.7336, 0.8803, 0.8806], ["Al", 0.8335, 0.9927, 0.944], ["Al", 0.311, 0.4969, 0.9443], ["O", 0.4347, 0.0627, 0.7988], ["N", 0.0104, 0.9714, 0.662], ["O", 0.8682, 0.1517, 0.9615], ["Al", 0.1585, 0.6483, 0.6773], ["Lu", 0.3515, 0.5196, 0.6936], ["O", 0.64, 0.6763, 0.8343], ["Al", 0.3599, 0.2277, 0.8892], ["O", 0.5694, 0.7823, 0.7754], ["O", 0.2611, 0.5166, 0.9089], ["N", 0.329, 0.8802, 0.8469], ["N", 0.019, 0.6738, 0.9179], ["Al", 0.0565, 0.5746, 0.7379], ["O", 0.1796, 0.7282, 0.7548], ["Al", 0.665, 0.1779, 0.6715], ["Lu", 0.8168, 0.2125, 0.7529], ["Lu", 0.7318, 0.8031, 0.7468], ["O", 0.6696, 0.6198, 0.7761], ["O", 0.628, 0.3193, 0.6603], ["O", 0.1478, 0.3031, 0.6618], ["Lu", 0.5293, 0.8455, 0.6802], ["O", 0.176, 0.3255, 0.9582], ["Lu", 0.9541, 0.4467, 0.8158], ["Al", 0.8755, 0.0978, 0.8234], ["O", 0.1174, 0.56, 0.8445], ["Al", 0.5583, 0.963, 0.9208], ["O", 0.6887, 0.8316, 0.6581], ["O", 0.1624, 0.9447, 0.7987], ["Al", 0.7771, 0.7042, 0.8087], ["N", 0.8787, 0.7918, 0.71], ["O", 0.4201, 0.3769, 0.7056], ["O", 0.1791, 0.561, 0.7114], ["Al", 0.3816, 0.3105, 0.8348], ["O", 0.5067, 0.7099, 0.7153], ["N", 0.2018, 0.8537, 0.9596], ["Al", 0.2984, 0.0016, 0.8261], ["O", 0.003, 0.0462, 0.8311], ["O", 0.7656, 0.0922, 0.7937], ["Al", 0.062, 0.8463, 0.6913], ["Al", 0.3321, 0.0219, 0.9424], ["O", 0.555, 0.0841, 0.8939], ["O", 0.8957, 0.6922, 0.966], ["Al", 0.3672, 0.9484, 0.8843], ["Al", 0.3317, 0.2215, 0.7249], ["O", 0.9807, 0.4883, 0.9611], ["Lu", 0.0932, 0.0327, 0.8748], ["O", 0.7125, 0.4748, 0.7199], ["N", 0.8457, 0.586, 0.8181], ["N", 0.8106, 0.1655, 0.6585], ["Lu", 0.1774, 0.4021, 0.8616], ["O", 0.3083, 0.1565, 0.9608], ["O", 0.0749, 0.1475, 0.7728], ["N", 0.3385, 0.2097, 0.7635], ["O", 0.3713, 0.6313, 0.8553], ["N", 0.2667, 0.0155, 0.9046], ["Al", 0.2497, 0.3075, 0.7767], ["Al", 0.0122, 0.1282, 0.7355], ["Lu", 0.9752, 0.3194, 0.6834], ["Lu", 0.7552, 0.4888, 0.7717], ["N", 0.5175, 0.0557, 0.9522], ["O", 0.9768, 0.2753, 0.8319], ["O", 0.1529, 0.1504, 0.7122], ["N", 0.005, 0.9904, 0.9526], ["Al", 0.5774, 0.4338, 0.9377], ["Al", 0.6269, 0.2929, 0.7229], ["O", 0.1922, 0.2051, 0.9054], ["Lu", 0.9773, 0.3296, 0.9326], ["N", 0.7378, 0.9936, 0.9114]]}, "definitions": "The barrier for holes is the channel's valence edge less the insulator's, and that for electrons is the insulator's conduction edge less the channel's. By our own rule, the glass's valence edge passes over one filled level for every 20 anions, which in oxides usually puts it 0.2 to 0.7 eV under the highest, and with nitrogen can put it further. Its conduction edge passes over up to as many empty levels that are spread over fewer than ten atoms.", "run_times": ["r²SCAN and HSE06 on the channel's crystal (4 atoms): 11 s on 16 vCPUs (Intel Xeon).", "melt, quench and vibrations of the glass with PET-MAD, 6 runs (122 atoms): 2,186 to 2,506 s each on 4 vCPUs (AMD EPYC).", "r²SCAN relaxation of the glass in the DFT code, 6 runs (122 atoms): 172 to 627 s each on 16 vCPUs (AMD EPYC, Intel Xeon).", "levels of the glass in the DFT code, once with HSE06 and twice with dielectric-dependent PBE0, 6 runs (122 atoms): 349 to 1,101 s each on 16 vCPUs (AMD EPYC, Intel Xeon).", "melt and quench of the insulator on the channel with PET-MAD, 10 runs (298 atoms): 1,158 to 2,113 s each on 16 vCPUs (AMD EPYC).", "r²SCAN relaxation of the stack in the DFT code, 10 runs (388 atoms): 337 to 1,440 s each on 16 vCPUs (AMD EPYC, Intel Xeon)."]}